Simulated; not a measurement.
{"formula": "BaCoF4", "space_group": "Cc", "property": "electronic permittivity and Born charges", "method": {"name": "HSE06 perturbation theory, with the ions held, on the structure from r²SCAN+U (U = 2.3 eV on Co), in its magnetic order and averaged over that order's domains", "program": "dft", "known_error": "In our tests of HSE06 on 15 magnetic insulators, beside four in which it gave no value or didn't finish, the electronic permittivity was typically 6% from the measured one, and no crystal's mean error was much over 10%, except in two compounds of Eu, whose values were 20 and 51% too high."}, "notes": ["The indices and the reflectance, at normal incidence, hold well below the gap and above the vibrations, and the polarisability is by Clausius and Mossotti's relation. A single permittivity is a mean over directions, and the single index and the reflectance follow from the mean electronic permittivity. The principal indices are listed lowest first, and the birefringence is their spread.", "Tensors have x along a and y in the plane of a and b, and a Born tensor is that of the atom at its site's listed position, with a row for each direction of the field. An element's sites are numbered in the structure's order.", "The structure's stability wasn't tested in HSE06.", "The remaining notes are on the crystal's structure and ground state.", "In our tests on five chlorides and bromides, the gap in r²SCAN with a U was up to 1.5 eV too narrow. We have tested no fluoride, whose gap may be several eV too narrow.", "r²SCAN+U can choose the wrong magnetic order, or give one to a crystal that really has none.", "With a U, an order of the d orbitals can distort a crystal far more than it really does."], "values": {"electronic_permittivity": 2.36, "refractive_index": 1.54, "principal_refractive_indices": [1.516, 1.542, 1.552], "birefringence": 0.036, "reflectance_below_the_gap": 0.045, "electronic_polarisability_Å3_per_formula_unit": 6.68, "electronic_permittivity_tensor": [[2.41, 0, 0], [0, 2.3, 0], [0, 0, 2.38]], "born_charges_e": [{"site": "Ba", "mean": 2.65, "tensor": [[2.86, 0.01, 0], [0.01, 2.45, -0.22], [0.01, -0.18, 2.65]]}, {"site": "Co", "mean": 2.2, "tensor": [[2.19, -0.01, 0], [-0.01, 2.15, 0.05], [0, 0.03, 2.26]]}, {"site": "F1", "mean": -1.23, "tensor": [[-1.23, 0, 0.01], [0, -1.03, 0.14], [0.01, 0.13, -1.44]]}, {"site": "F2", "mean": -1.2, "tensor": [[-1.75, 0.01, 0], [-0.01, -0.86, 0.08], [0, 0.08, -1.0]]}, {"site": "F3", "mean": -1.18, "tensor": [[-0.96, 0.01, 0], [0.01, -1.31, 0.34], [0.01, 0.33, -1.28]]}, {"site": "F4", "mean": -1.23, "tensor": [[-1.1, -0.01, -0.01], [0, -1.4, -0.06], [-0.02, -0.07, -1.2]]}]}, "structure": {"cell": {"a": 4.199, "b": 14.545, "c": 5.872, "beta": 90.09}, "sites": [["Ba", "4a", 0, 0.1463, 0], ["Co", "4a", 0.0032, 0.412, 0.9576], ["F", "4a", 0, 0.3335, 0.2348], ["F", "4a", 0.0028, 0.0781, 0.4491], ["F", "4a", 0.0071, 0.4714, 0.6395], ["F", "4a", 0.4976, 0.2004, 0.2587]], "relaxed_in": "r²SCAN+U (U = 2.3 eV on Co)", "starting_structure": "a measured one from the Crystallography Open Database"}, "ground_state": {"method": "r²SCAN+U", "program": "dft", "energy_above_hull_meV_per_atom": 1, "magnetic_order": "antiferromagnetic"}, "notes_on_the_results": {"notes": ["The remaining notes are on the crystal's structure and ground state.", "The crystal's structure is within 0.1 Å of space group Cmc2_1.", "The crystal's relaxation began in space group Cmc2_1 with 12 atoms in the primitive cell, and didn't keep that symmetry."]}, "run_times": {"this_property": ["HSE06 single point (24 atoms, 8 k-points, spin-polarised): 9.3 min on 16 vCPUs (AMD EPYC).", "HSE06 DFPT permittivity and Born charges with their ground state (24 atoms, 8 k-points, spin-polarised): 32 min on 16 vCPUs (AMD EPYC).", "Together these used 11 vCPU-hours."]}}